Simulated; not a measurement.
{"formula": "Cs3PaNp2S6", "space_group": "C2/m", "property": "altermagnetism and spin splitting", "method": {"name": "r²SCAN+rVV10", "program": "our DFT code", "known_error": "Its classing of a given order agreed with a second analysis for all 137 antiferromagnets in our tests, so it is as sure as the calculated order and structure."}, "notes": ["These values belong to the calculated collinear order, which may well not be the real one, and another order would have others.", "The values leave out spin–orbit coupling.", "The remaining notes are on the crystal's structure and ground state.", "Few compounds of Pa have been made, so a missing competing phase is likelier than usual.", "A partly filled 5f shell has several states in r²SCAN, and a calculation can end in one that is up to 0.1 eV per atom above the lowest, with another gap and another ranking of the magnetic orders.", "The moments on protactinium and neptunium are the spins alone, without the orbital moment, which opposes the spin and is usually as large or larger. The real moments on protactinium and neptunium, and their order, may be quite different, or they may vanish.", "r²SCAN puts the filled 5f levels of protactinium and neptunium too high and the empty ones too low, which can close a gap.", "r²SCAN+rVV10 can give a metal moments that are too large, or that the real one lacks, and can choose the wrong order."], "values": {"is_altermagnet": false, "largest_spin_moment_within_a_sphere_μB": 3.72}, "structure": {"cell": {"a": 7.154, "b": 12.408, "c": 8.404, "beta": 106.4}, "sites": [["Cs", "2a", 0, 0, 0], ["Cs", "4g", 0, 0.3313, 0], ["Pa", "2d", 0, 0.5, 0.5], ["Np", "4h", 0, 0.1668, 0.5], ["S", "4i", 0.2378, 0, 0.6879], ["S", "8j", 0.2259, 0.3367, 0.6868]], "relaxed_in": "r²SCAN+rVV10", "starting_structure": "a calculated one from the Alexandria database"}, "ground_state": {"method": "r²SCAN+rVV10", "program": "our DFT code", "energy_above_hull_meV_per_atom": 9, "magnetic_order": "antiferromagnetic"}, "repeats": [{"of": "an analysis of altermagnetism", "report": ["VASP calculated it again in r²SCAN+rVV10, from its magnetic order and with no atom moved. The largest moment in an atom's sphere is 3.69 μB, where it was 3.72.", "Spin symmetry: it isn't an altermagnet, since a translation takes one spin's atoms to the other's, which makes the two spins' bands the same at every k-point. None of the orders that the ground state searched is one.", "VASP made no search of its own for magnetic orders."], "run_times": {"this_calculation": ["VASP, r²SCAN+rVV10 single point, 2 runs (24 atoms, spin-polarised): 13 min (9 k-points, light settings) and 1.7 h (80 k-points) on 16 vCPUs."]}}], "notes_on_the_results": {"notes": ["In the calculated order, spins are parallel out to 8.27 Å, and opposed in all of the Pa–Pa pairs at 8.40 Å and in all of the Np–Np pairs at 8.41 Å. The real crystal's pattern can be another.", "It isn't an altermagnet, since a translation takes one spin's atoms to the other's, which makes the two spins' bands the same at every k-point. None of the orders that were searched is one."]}}